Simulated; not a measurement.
{"formula": "Tl3Cr2HfSe6", "space_group": "C2/m", "property": "band gap", "method": {"name": "HSE06, without phonons or spin–orbit coupling", "program": "dft", "known_error": "In our tests HSE06 left no gap in two magnets that are measured to have one of about 1 eV or more."}, "notes": ["The calculation keeps the crystal's symmetry, so it could miss a gap that needs orbitals or charges to order, or atoms to pair.", "The remaining notes are on the crystal's structure and ground state.", "Without a U, r²SCAN can turn an insulating sulfide or selenide with moments into a metal, as r²SCAN did GaV₄S₈ in our tests, though most such metals had no gap in HSE06 either.", "r²SCAN can give a metal moments that are too large, or that the real one lacks, and can choose the wrong order.", "r²SCAN puts the magnetic metals Cr, Fe and Co too low in energy beside many of their compounds, so this crystal's energy above the hull may be too high."], "structure": {"cell": {"a": 6.528, "b": 11.309, "c": 8.348, "beta": 105.15}, "sites": [["Tl", "2a", 0, 0, 0], ["Tl", "4g", 0, 0.3339, 0], ["Cr", "4h", 0, 0.1664, 0.5], ["Hf", "2d", 0, 0.5, 0.5], ["Se", "4i", 0.2165, 0, 0.6802], ["Se", "8j", 0.232, 0.3279, 0.6806]], "relaxed_in": "r²SCAN", "starting_structure": "a calculated one from the Alexandria database"}, "values": {"band_gap_eV": 0.0}, "ground_state": {"method": "r²SCAN", "program": "dft", "energy_above_hull_meV_per_atom": 17, "band_gap_eV": 0.0, "band_gap_with_spin_orbit_eV": 0.0, "magnetic_order": "ferromagnetic"}, "notes_on_the_results": {"notes": ["It isn't counted as a half-metal in HSE06: the minority spin has a gap of 0.90 eV, but the Fermi level lies at or beyond its upper edge."]}, "run_times": {"this_property": ["HSE06 single point with band energies, 2 runs (12 atoms, 48 k-points, bands at 13 k-points, spin-polarised): 54 to 58 s each on 16 vCPUs (AMD EPYC).", "PBEsol+U single point, 6 runs (12 atoms, 12 k-points, spin-polarised): 5 to 9 s each on 4 vCPUs (AMD EPYC), summing to 43 s.", "PBEsol+U search for the lowest filling of the orbitals (12 atoms, 12 k-points, spin-polarised, light settings): 78 s on 4 vCPUs (AMD EPYC).", "Together these used 38 vCPU-minutes."]}}